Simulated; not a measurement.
{"formula": "Sc3MgC", "space_group": "Pm-3m", "property": "phonon spectrum", "method": {"name": "harmonic phonons by finite displacements in r²SCAN", "program": "The DFT code for the forces and phonopy 4.13 for the interpolation, with our own scripts for the force constants and sums", "known_error": "In our tests on crystals that r²SCAN makes magnetic metals, the highest optical frequency at Γ, without any longitudinal shift, was typically 4% from the measured one and at worst 19% (12 crystals), but it gave a stable ferromagnet (hcp Co) a large imaginary mode in two programs."}, "notes": ["The force constants are from frozen waves at 5 distinct wavevectors, on a superlattice that is at least 13 Å across.", "The electrons are smeared by 0.15 eV, which weakens any anomaly that comes from the Fermi surface.", "The sums over the modes are given whether or not the crystal survives to each temperature, and leave out anharmonicity, thermal expansion, the electrons' part and the spins' part.", "The k-points can move a metal's low modes far: in our tests a denser mesh raised one by half in one metal, and made a large imaginary one real in another.", "The spectrum is that of this magnetic state, and weak moments that the real metal lacks could hide an instability.", "An instability that the Fermi surface causes between the calculated wavevectors could be missed, as could a weak one to a uniform strain.", "The Debye temperature is that of a Debye spectrum with the same mean frequency, and can lie far from the usual one, which rests on the sound waves.", "The dispersion's lines are in the reciprocal axes of the conventional cell, and run from Γ up to the wave that doubles the primitive cell. A point with * is interpolated, which is least sure for the lowest branches, and can make a real mode imaginary."], "caution": "The crystal's structure or ground state is in some doubt; see the notes after the results.", "structure": {"cell": {"a": 4.608}, "sites": [["Sc", "3c", 0, 0.5, 0.5], ["Mg", "1a", 0, 0, 0], ["C", "1b", 0.5, 0.5, 0.5]], "relaxed_in": "r²SCAN", "starting_structure": "a calculated one, made by putting other elements into a structure from the Materials Project or the Crystallography Open Database and relaxing it with the learned potential PET-OMat"}, "values": {"has_imaginary_modes": false, "highest_frequency_cm-1": 488, "optical_frequencies_at_gamma_cm-1": [190, 190, 190, 224, 224, 224, 263, 263, 263, 376, 376, 376], "frequencies_at_zone_boundary_cm-1": {"R": [98, 98, 98, 169, 169, 169, 227, 227, 257, 257, 257, 346, 470, 470, 470], "M": [104, 143, 143, 192, 192, 194, 218, 222, 224, 232, 232, 316, 369, 474, 474], "X": [137, 137, 164, 164, 167, 172, 214, 234, 234, 241, 241, 271, 382, 382, 488]}, "dispersion_cm-1": {"(ζ, 0, 0)": {"ζ = 0": [0, 0, 0, 190, 190, 190, 224, 224, 224, 263, 263, 263, 376, 376, 376], "ζ = 1/8*": [43, 43, 64, 187, 190, 190, 223, 223, 227, 261, 262, 262, 378, 378, 395], "ζ = 1/4*": [83, 83, 117, 179, 186, 186, 223, 223, 231, 257, 257, 259, 380, 380, 436], "ζ = 3/8*": [117, 117, 154, 171, 176, 176, 223, 227, 227, 249, 249, 266, 381, 381, 473], "ζ = 1/2": [137, 137, 164, 164, 167, 172, 214, 234, 234, 241, 241, 271, 382, 382, 488]}, "(ζ, ζ, 0)": {"ζ = 0": [0, 0, 0, 190, 190, 190, 224, 224, 224, 263, 263, 263, 376, 376, 376], "ζ = 1/8*": [54, 60, 92, 183, 189, 190, 222, 224, 228, 258, 260, 263, 379, 392, 400], "ζ = 1/4*": [93, 113, 161, 164, 185, 190, 218, 224, 227, 246, 249, 277, 380, 429, 442], "ζ = 3/8*": [108, 146, 155, 157, 191, 212, 212, 224, 229, 230, 236, 303, 374, 462, 468], "ζ = 1/2": [104, 143, 143, 192, 192, 194, 218, 222, 224, 232, 232, 316, 369, 474, 474]}, "(ζ, ζ, ζ)": {"ζ = 0": [0, 0, 0, 190, 190, 190, 224, 224, 224, 263, 263, 263, 376, 376, 376], "ζ = 1/8*": [68, 68, 113, 180, 189, 189, 223, 223, 226, 257, 257, 266, 393, 393, 404], "ζ = 1/4": [113, 113, 153, 180, 180, 191, 216, 224, 224, 247, 247, 292, 426, 426, 448], "ζ = 3/8*": [114, 114, 118, 170, 170, 179, 225, 225, 246, 252, 252, 328, 457, 457, 467], "ζ = 1/2": [98, 98, 98, 169, 169, 169, 227, 227, 257, 257, 257, 346, 470, 470, 470]}}, "density_of_states": {"bin_width_cm-1": 25, "percent_of_modes": [0, 0, 1, 2, 7, 8, 11, 10, 14, 18, 4, 3, 2, 0, 0, 6, 3, 3, 6, 2]}, "mean_frequency_cm-1": 244, "mean_frequency_by_element_cm-1": {"Sc": 197, "Mg": 212, "C": 419}, "debye_temperature_of_the_mean_frequency_K": 468, "widest_gap_cm-1": 23, "branch_groups": [{"branches": 12, "range_cm-1": [0, 346], "kinetic_energy_percent": {"Sc": 74, "Mg": 25}}, {"branches": 3, "range_cm-1": [369, 488], "kinetic_energy_percent": {"C": 95}}], "zero_point_energy_meV_per_atom": 45.4, "vibrational_free_energy_meV_per_atom": {"50 K": 45, "100 K": 44, "200 K": 32, "298 K": 11, "600 K": -95, "1000 K": -293}, "vibrational_entropy_J_per_K_mol_atoms": {"50 K": 1.1, "100 K": 5.8, "200 K": 16.5, "298 K": 24.8, "600 K": 41.0, "1000 K": 53.5}, "isochoric_heat_capacity_J_per_K_mol_atoms": {"50 K": 3.2, "100 K": 11.2, "200 K": 19.2, "298 K": 21.9, "600 K": 24.1, "1000 K": 24.6}, "isochoric_specific_heat_at_298_K_J_per_g_K": 0.641, "mean_on_site_force_constant_N_per_m": {"Sc": 113, "Mg": 66, "C": 127}, "rms_displacement_along_one_axis_at_298_K_Å": {"Sc": 0.08, "Mg": 0.093, "C": 0.077}, "rms_displacement_along_one_axis_at_0_K_Å": {"Sc": 0.046, "Mg": 0.059, "C": 0.06}}, "ground_state": {"method": "r²SCAN", "program": "dft", "energy_above_hull_meV_per_atom": 0, "magnetic_order": "ferromagnetic"}, "notes_on_the_results": {"notes": ["The zone's boundary is listed only where a wave doubles the cell. The softest mode there has 100% of its kinetic energy on Sc. Sc moves furthest.", "The forces are those of its calculated ferromagnetic order at 0 K.", "The remaining notes are on the crystal's structure and ground state.", "DFT often gives a metal weak moments that the real one lacks, so this one's may not be real."]}, "run_times": {"this_property": ["r²SCAN single point (5 atoms, 1,024 k-points, spin-polarised): 27 s on 4 vCPUs (Intel Xeon).", "r²SCAN single point, 11 runs (spin-polarised): from 30 s (5 atoms, 1,024 k-points) to 3.8 min (20 atoms, 256 k-points) on 16 vCPUs, summing to 19 min.", "phonopy, phonon spectrum and thermal properties from given force constants (5 atoms): 2 s on 4 vCPUs (AMD EPYC).", "phonopy, phonon density of states from given force constants (5 atoms): 2 s on 4 vCPUs (AMD EPYC).", "phonopy, phonon dispersion from given force constants (5 atoms): 2 s on 4 vCPUs (AMD EPYC).", "Together these used 5.2 vCPU-hours."]}}